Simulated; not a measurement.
{"formula": "CsLiCd3O4", "space_group": "Cm", "property": "effective masses", "method": {"name": "r²SCAN without spin–orbit coupling or phonons, as the bare bands' conductivity masses, averaged over each edge's carriers at 300 K", "program": "The DFT code and BoltzTraP2 26.3.1", "known_error": "In our tests against HSE06 with spin–orbit coupling, r²SCAN's mean masses were 8% off for the electrons of 12 semiconductors and 13% off for the holes of nine, which were mostly too light."}, "notes": ["A carrier's mass is the harmonic mean over directions.", "The distance to the next band is the least at one k-point, among the states within 0.1 eV of the edge.", "The remaining notes are on the crystal's structure and ground state.", "The gap of an oxide of Zn, Cd, In or tetravalent Sn in r²SCAN is often half the real one."], "values": {"electron_mass_mₑ": 0.29, "electron_masses_by_direction_mₑ": {"at 9° from the normal to the bc plane": 0.26, "along b": 0.28, "at 9° from c": 0.33}, "electron_density_of_states_mass_mₑ": 0.28, "effective_density_of_conduction_states_at_300_K_per_cm3": 3.7e+18, "conduction_bottom_at": "Γ", "distance_to_the_next_conduction_band_eV": 3.52, "hole_mass_mₑ": 2.8, "hole_masses_by_direction_mₑ": {"at 12° from the normal to the bc plane": 2.3, "along b": 2.6, "at 12° from c": 4.1}, "hole_density_of_states_mass_mₑ": 4.0, "effective_density_of_valence_states_at_300_K_per_cm3": 2e+20, "valence_top_at": "Γ", "distance_to_the_next_valence_band_eV": 0.0}, "structure": {"cell": {"a": 12.158, "b": 3.786, "c": 8.543, "beta": 132.99}, "sites": [["Cs", "2a", 0, 0, 0], ["Li", "2a", 0.1999, 0, 0.5975], ["Cd", "2a", 0.3796, 0, 0.2205], ["Cd", "2a", 0.6295, 0, 0.779], ["Cd", "2a", 0.7969, 0, 0.4592], ["O", "2a", 0.2503, 0, 0.868], ["O", "2a", 0.3953, 0, 0.636], ["O", "2a", 0.6215, 0, 0.4775], ["O", "2a", 0.7636, 0, 0.1758]], "relaxed_in": "r²SCAN", "starting_structure": "a calculated one, made by putting other elements into a structure from the Materials Project or the Crystallography Open Database and relaxing it with the learned potential PET-OMat"}, "ground_state": {"method": "r²SCAN", "program": "dft", "energy_above_hull_meV_per_atom": 15, "magnetic_order": "none"}, "run_times": {"this_property": ["r²SCAN single point with band energies, 2 runs (9 atoms, 72 k-points): 11 s (bands at 1 k-point) and 33 s (bands at 104 k-points) on 4 vCPUs (Intel Xeon).", "r²SCAN single point with band energies, 4 runs (9 atoms, 72 k-points): from 12 s (bands at 246 k-points) to 24 s (bands at 320 k-points) on 16 vCPUs (Intel Xeon), summing to 73 s.", "BoltzTraP2, band interpolation and Boltzmann transport (9 atoms, 5 bands, 606 irreducible k-points): 7 s on 4 vCPUs (AMD EPYC).", "Together these used 23 vCPU-minutes."]}}